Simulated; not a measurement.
{"formula": "CoC34O4", "space_group": "R-3m", "property": "electric field gradients and quadrupole couplings", "method": {"name": "r²SCAN+rVV10", "program": "dft", "known_error": "In our tests on 74 crystals, 83 quadrupole couplings of various elements lay typically 10% from the measured ones, and within 25% four times in five, though small ones can be far off."}, "notes": ["The gradients are for atoms at rest. Vzz is the tensor's principal value of largest size. A coupling is the size of eQVzz/h, for the isotope's tabulated quadrupole moment Q (Stone, IAEA, INDC(NDS)-0833, 2021). A site's number counts its element's sites in the structure's order."], "values": {"sites": {"Co": {"Vzz_1e21_V_per_m2": 17.4, "asymmetry": 0.0, "Vzz_axis": "along c (towards a neighbouring C)", "isotope": "59Co", "quadrupole_coupling_size_MHz": 177, "highest_NQR_line_MHz": 37.8}, "C1": {"Vzz_1e21_V_per_m2": -6.58, "asymmetry": 0.0}, "C2": {"Vzz_1e21_V_per_m2": -6.84, "asymmetry": 0.13}, "C3": {"Vzz_1e21_V_per_m2": 2.03, "asymmetry": 0.27}, "C4": {"Vzz_1e21_V_per_m2": 1.95, "asymmetry": 0.3}, "C5": {"Vzz_1e21_V_per_m2": 2.02, "asymmetry": 0.29}, "C6": {"Vzz_1e21_V_per_m2": 2.02, "asymmetry": 0.3}, "C7": {"Vzz_1e21_V_per_m2": 1.96, "asymmetry": 0.28}, "C8": {"Vzz_1e21_V_per_m2": 2.01, "asymmetry": 0.31}, "O1": {"Vzz_1e21_V_per_m2": -1.69, "asymmetry": 0.0, "isotope": "17O", "quadrupole_coupling_size_MHz": 1.05, "highest_NQR_line_MHz": 0.314}, "O2": {"Vzz_1e21_V_per_m2": -2.17, "asymmetry": 0.49, "isotope": "17O", "quadrupole_coupling_size_MHz": 1.34, "highest_NQR_line_MHz": 0.386}}}, "structure": {"cell": {"a": 12.035, "c": 21.381}, "sites": [["Co", "6c", 0, 0, 0.0628], ["C", "6c", 0, 0, 0.1445], ["C", "18h", 0.0852, 0.9148, 0.9428], ["C", "18h", 0.1431, 0.8569, 0.588], ["C", "18h", 0.1672, 0.8328, 0.5273], ["C", "36i", 0.0015, 0.1184, 0.3486], ["C", "36i", 0.0137, 0.2216, 0.6122], ["C", "36i", 0.0138, 0.4095, 0.155], ["C", "36i", 0.0389, 0.4593, 0.0919], ["O", "6c", 0, 0, 0.1979], ["O", "18h", 0.14, 0.86, 0.9416]], "relaxed_in": "r²SCAN+rVV10", "starting_structure": "a measured one from the Crystallography Open Database"}, "ground_state": {"method": "r²SCAN+rVV10", "program": "dft", "energy_above_hull_meV_per_atom": 407, "magnetic_order": "none"}, "notes_on_the_results": {"notes": ["By Löwdin's projections, Co's d orbitals hold 7.75 electrons, and dxy + dx²−y² − (dxz + dyz)/2 − dz² is +0.32, with z along the axis of Vzz. These counts move charge from anions to cations, so they compare only between sites with like neighbours, and to about 0.03 electron. A positive imbalance makes Vzz more positive, but uneven p orbitals, which aren't counted, often outweigh it.", "The remaining notes are on the crystal's structure and ground state.", "In an intermetallic compound, boride, carbide or silicide of a transition metal, the gap in r²SCAN+rVV10 can be too wide as well as too narrow."]}, "run_times": {"this_property": ["r²SCAN+rVV10 single point with electric field gradients (78 atoms, 50 k-points): 90 s on 16 vCPUs (Intel Xeon).", "r²SCAN+rVV10 single point (78 atoms, 50 k-points): 74 s on 16 vCPUs (Intel Xeon).", "Together these used 44 vCPU-minutes."]}}